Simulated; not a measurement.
{"formula": "Rh6In2C", "space_group": "P4/mmm", "property": "orbital make-up of the electronic states", "method": {"name": "r²SCAN, with Löwdin's projections of the states", "program": "our DFT code", "known_error": "In our tests on 61 crystals, our DFT code and VASP agreed within 0.05 eV on a centre and 1 point on a share nine times in ten, but another choice of orbitals often changes a share by 10 to 60% of itself, and typically moves a centre by 0.1 eV, or by 0.3 for an early metal's d and 0.7 for a metal's p."}, "notes": ["Our DFT code projects the states on free atoms' orbitals, made orthogonal by Löwdin's method, and our own script averages over energy, so counts and shares are approximate.", "A shell's centre is the mean energy of the middle 80% of its filled states, over all its element's atoms, and its marks are the means around their 10% and 90% points. Its count includes its share of the bonds, so a formally empty shell has one too.", "Energies are from the Fermi level, and states are counted down to −12 eV, or −17 for In 5s, In 5p and C 2p. A shell may have gaps between its marks, so its centre is a mean and needn't be a level. Weight in a distant band can pull a mark far out, and the centre too.", "Densities of states are of both spins, and are converged to about 5%, except beside narrow peaks and in dips. Those at the Fermi level are averaged over about 0.1 eV, so beside a steep edge they take in its tail.", "The rest of the states lies in shells that aren't named, such as most elements' outer s, or in no orbital, as between the atoms. Most metals' empty p shells aren't projected on, so their neighbours' counts and shares take in part of that weight.", "These states are calculated without spin–orbit coupling, which would split In 5p."], "values": {"filled_shells": {"Rh 4d": {"electrons_per_atom": 8.2, "centre_eV": -2.54, "lower_mark_eV": -5.1, "upper_mark_eV": -0.7}, "In 5s": {"electrons_per_atom": 1.1, "centre_eV": -6.61, "lower_mark_eV": -8.0, "upper_mark_eV": -2.1}, "In 5p": {"electrons_per_atom": 2.0, "centre_eV": -3.71, "lower_mark_eV": -6.0, "upper_mark_eV": -1.4}, "C 2p": {"electrons_per_atom": 3.1, "centre_eV": -6.16, "lower_mark_eV": -7.7, "upper_mark_eV": -2.9}}, "states_at_the_fermi_level_per_eV_per_atom": 0.9, "mean_states_per_eV_per_atom_in_ranges_from_the_fermi_level": {"−1.5 to 0 eV": 1.23, "−0.3 to 0 eV": 0.82, "0 to 0.3 eV": 0.92, "0 to 1.5 eV": 0.45}, "shares_at_the_fermi_level_percent": {"Rh 4d": 83, "In 5s": 5, "In 5p": 3, "C 2p": 2, "the rest": 8}, "states_at_the_fermi_level_per_eV_per_atom_of_its_element": {"Rh 4d": 1.11, "In 5s": 0.2, "In 5p": 0.12, "C 2p": 0.14}}, "structure": {"cell": {"a": 4.057, "c": 7.817}, "sites": [["Rh", "2e", 0, 0.5, 0.5], ["Rh", "2f", 0, 0.5, 0], ["Rh", "2g", 0, 0, 0.2575], ["In", "2h", 0.5, 0.5, 0.2601], ["C", "1a", 0, 0, 0]], "relaxed_in": "r²SCAN", "starting_structure": "a calculated one, made by putting other elements into a structure from the Materials Project or the Crystallography Open Database and relaxing it with the learned potential PET-OMat"}, "ground_state": {"method": "r²SCAN", "program": "our DFT code", "energy_above_hull_meV_per_atom": 64, "magnetic_order": "none"}, "notes_on_the_results": {"notes": ["Within 1.5 eV of the Fermi level the density of states, per eV and atom and averaged over about 0.1 eV, is highest (1.75) at −0.95 eV. Within 1.5 eV of the Fermi level it is lowest (0.15) at +0.90 eV.", "The remaining notes are on the crystal's structure and ground state.", "The crystal lies 64 meV per atom above another structure of this formula, one built by analogy with a form of Rh₆In₂B, in space group Fm-3m."]}, "run_times": {"this_property": ["Our DFT code, r²SCAN single point with density of states (9 atoms, 405 k-points, 2,304-point k-mesh for the density of states): 12 s on 16 vCPUs (AMD EPYC)."]}}